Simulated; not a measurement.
{"material": "amorphous SiO₂/largely crystalline HfO₂ with an oxide layer of 75% Sr and 25% Ca", "family": "dipole layers between amorphous silica and largely crystalline hafnia", "design": {"dopant": "Sr", "codopant": "Ca", "share": 25}, "added_cations_1e14_per_cm2": {"Ca": 1.81, "Sr": 5.44}, "method": "Learned potentials made this structure. NEP89 quenched the two films, and PET-MAD relaxed them, and then, with every mass set to 25 u, melted the middle of the stack at 5000 K, held it at 3200 K for 4.5 ps, cooled it to 1400 K in 9 ps and then to 100 K, and relaxed it. r²SCAN at 500 eV (PAW, Γ point, dipole correction) then relaxed it for up to 12 steps, towards 0.12 eV/Å. Atoms tagged 0 stayed where the potentials put them, and those tagged 2 moved as one body. The undoped stacks' and crystalline oxides' values were calculated beforehand in the DFT code, with the same PAW files. A threshold shift is the vacuum step of a blank, which is the same stack with a layer of HfO₂, less this stack's.", "check_against_measurements": "This method missed its check: for six elements, differences between mean shifts were 0.32 V off, where 0.25 was allowed and predicting no change gives 0.44. That supports a large change's direction, and not its size. The other quantities are unchecked. No measured shift was compared for Ca. Measured with Sr alone, in other stacks: the most negative of five caps of unknown dose (Kirsch et al., Applied Physics Letters, 2008), whose shifts were 0.25 to 0.6 V in size (Sivasubramani et al., VLSI Symposium 2007).", "limits": "There is no silicon channel, gate metal or fixed charge, and the layer was put at the interface by hand. The potentials have no explicit long-range electrostatics. PET-MAD's energies favour large dipoles more than r²SCAN's do, so it probably exaggerates differences between layers. The slab's free faces can set its gap. The melt's height is fixed by an assumed volume for each oxide, which the added thickness mostly repeats.", "note": "This is one small glass. Its step scatters from glass to glass by 0.6 to 1.2 V, depending on the layer, so only the mean of many is a prediction. A state's shares are as the DFT code divides it among the atoms, and another division would give other shares.", "zero_of_the_shifts": "The blank only adds HfO₂ to HfO₂, which should shift nothing, yet its vacuum step lies 0.26 ± 0.05 V from that of the stack with no layer, for an unknown cause. So the zero of these shifts is unsure by about that much, and those from the blank were mostly more negative than the measured ones.", "threshold_shift_of_all_cells_V": {"mean": -1.085, "standard_error": 0.088, "cells": 127, "mean_from_the_stack_with_no_layer": -0.816}, "r2SCAN": {"vacuum_step_hafnia_less_silica_eV": -1.412, "slab_gap_eV": 3.665, "highest_filled_state_shares": {"Si": 0.03, "O": 0.93, "Hf": 0.0, "Ca": 0.03, "Sr": 0.01}, "lowest_empty_state_shares": {"Si": 0.0, "O": 0.4, "Hf": 0.6, "Ca": 0.0, "Sr": 0.0}, "threshold_shift_V": -0.52, "largest_force_left_eV_per_angstrom": 0.065, "dopants": {"Ca": {"effective_coordination_number": 4.88, "oxygen_bond_angstrom": 2.375, "share_of_its_oxygens_on_Si": 0.55, "share_of_its_oxygens_on_Hf": 0.55}, "Sr": {"effective_coordination_number": 4.87, "oxygen_bond_angstrom": 2.502, "share_of_its_oxygens_on_Si": 0.7, "share_of_its_oxygens_on_Hf": 0.35}}, "Si_O_Si_bridges": 42, "oxygens_on_one_Si": 12, "O_O_bonds": 0}, "structure_from_the_learned_potentials": {"cell_angstrom": [10.5, 10.5, 29.0], "elements": "Si O O O O Si Si O O O Si O Si O O Si Si O Si Si O O O O O O O Si O O Si O O O O O O O Si O Si Si O O Si O Si O O O O Si O O O O Si O O O Si O O Si O O Si O O Si Si Si O Hf Hf O O O O O O O O Hf O Hf O O O O O Hf O Hf O Hf O O O O O Hf Hf O O Hf Hf O O O O O Hf Hf O O O O Hf Hf O O O O Hf Hf O O O O Hf Hf O O Hf Hf O Hf Hf O O O Hf O Ca O Sr O Sr O Sr Sr O O Sr O Sr O Ca O", "tags": "0000010110110111001010101011001011000011011001010110110111100001101001002212221211111122212121211221211122121112221111221221121112222221122122111111111111111111", "positions_angstrom": [[2.89, 8.423, 5.829], [7.888, 6.806, 6.177], [8.286, 2.009, 7.155], [9.665, 8.575, 5.681], [4.387, 8.602, 5.254], [1.999, 5.09, 12.484], [6.776, 9.222, 8.71], [4.286, 3.825, 9.626], [4.438, 6.989, 10.984], [8.072, 8.752, 7.847], [8.561, 7.357, 12.154], [2.328, 6.718, 12.343], [1.938, 3.24, 6.896], [7.249, 10.408, 9.693], [3.51, 3.59, 17.916], [8.381, 5.458, 9.908], [1.843, 8.073, 8.37], [3.144, 2.26, 6.416], [6.05, 6.989, 10.751], [1.388, 6.0, 6.371], [6.053, 2.048, 10.567], [4.971, 0.527, 5.664], [2.09, 8.132, 9.973], [1.742, 9.541, 5.472], [3.146, 3.876, 12.908], [8.966, 5.626, 8.365], [6.731, 5.646, 10.162], [6.806, 2.601, 15.396], [0.643, 9.047, 7.829], [0.4, 2.81, 6.592], [2.585, 2.355, 12.375], [2.182, 4.626, 6.133], [3.593, 1.249, 12.98], [8.265, 2.571, 16.163], [7.006, 9.18, 5.419], [5.868, 2.868, 6.108], [1.496, 6.551, 7.902], [10.315, 5.756, 6.073], [8.198, 0.4, 13.675], [6.195, 8.071, 9.586], [8.16, 8.385, 6.252], [6.656, 0.638, 11.075], [8.005, 0.706, 11.958], [10.125, 0.452, 6.201], [8.85, 5.644, 6.742], [2.622, 2.223, 10.729], [0.329, 9.528, 6.291], [9.639, 0.933, 13.971], [4.987, 1.571, 8.167], [1.082, 2.252, 12.788], [3.209, 9.197, 12.063], [9.874, 1.693, 7.173], [9.51, 8.644, 12.234], [5.506, 10.307, 11.809], [2.157, 7.042, 5.394], [4.486, 9.807, 14.337], [4.242, 10.237, 12.841], [1.898, 4.696, 10.847], [8.943, 6.871, 10.583], [5.635, 9.435, 7.584], [4.702, 1.822, 6.575], [6.578, 3.609, 8.47], [3.113, 8.473, 7.446], [3.05, 7.761, 11.333], [8.903, 4.145, 10.563], [1.97, 3.516, 8.481], [2.699, 3.625, 9.902], [10.328, 1.296, 8.658], [8.047, 4.34, 6.278], [5.452, 2.758, 9.246], [7.188, 3.207, 7.0], [5.518, 9.542, 5.97], [3.484, 2.145, 21.919], [10.483, 0.675, 23.312], [1.886, 7.638, 18.21], [6.979, 2.145, 21.923], [5.228, 4.632, 23.689], [5.234, 7.073, 23.739], [8.651, 8.767, 20.107], [5.235, 9.882, 23.685], [10.441, 0.908, 17.859], [1.754, 3.452, 20.028], [10.438, 8.486, 18.276], [3.491, 10.241, 19.641], [1.687, 0.755, 19.681], [10.48, 4.606, 19.606], [10.48, 4.673, 21.732], [10.478, 7.396, 21.926], [10.488, 9.924, 21.727], [6.971, 3.505, 18.181], [1.736, 9.879, 23.683], [5.237, 7.758, 18.098], [3.48, 4.673, 21.733], [3.326, 4.754, 19.515], [10.481, 2.147, 21.925], [7.14, 4.783, 19.626], [0.909, 5.042, 13.626], [3.481, 7.394, 21.929], [8.729, 4.632, 23.687], [1.436, 5.857, 19.112], [6.986, 7.392, 21.92], [1.691, 2.126, 18.049], [8.579, 7.528, 18.201], [3.548, 1.046, 18.009], [1.735, 1.821, 23.735], [3.484, 0.675, 23.31], [5.277, 2.218, 18.334], [8.727, 7.077, 23.746], [6.97, 0.981, 18.042], [5.251, 8.819, 20.027], [5.182, 3.813, 19.999], [3.487, 9.919, 21.728], [6.982, 5.926, 23.316], [8.73, 3.262, 22.214], [8.745, 3.419, 20.05], [6.193, 4.014, 14.933], [3.768, 6.427, 18.553], [5.433, 7.823, 16.207], [6.98, 0.677, 23.314], [8.731, 8.512, 22.211], [1.815, 8.75, 20.064], [1.729, 4.629, 23.687], [8.735, 9.885, 23.679], [6.64, 6.401, 18.63], [8.711, 2.142, 18.167], [1.731, 8.51, 22.211], [7.064, 8.928, 18.001], [10.47, 3.463, 17.964], [8.97, 5.901, 19.395], [5.229, 1.825, 23.742], [5.23, 3.264, 22.214], [5.234, 8.51, 22.212], [1.725, 7.071, 23.741], [6.982, 9.922, 21.73], [10.476, 5.925, 23.317], [7.021, 10.169, 19.639], [8.798, 6.913, 16.407], [1.732, 3.263, 22.212], [3.478, 5.924, 23.319], [8.779, 0.777, 19.776], [8.729, 1.825, 23.741], [6.982, 4.67, 21.732], [10.458, 10.087, 19.561], [6.982, 1.447, 14.23], [3.853, 3.32, 15.381], [1.973, 2.099, 16.073], [0.011, 7.276, 14.602], [5.25, 0.904, 19.903], [9.748, 9.374, 10.02], [3.479, 8.992, 18.028], [10.025, 2.273, 10.94], [10.465, 2.916, 14.842], [1.71, 7.84, 16.302], [7.743, 9.481, 14.254], [2.684, 10.063, 15.885], [6.862, 7.504, 12.059], [6.914, 6.386, 14.885], [8.738, 6.319, 13.337], [6.28, 9.958, 15.78], [5.48, 1.978, 16.247]]}, "structure_after_r2SCAN": {"cell_angstrom": [10.5, 10.5, 29.0], "elements": "Si O O O O Si Si O O O Si O Si O O Si Si O Si Si O O O O O O O Si O O Si O O O O O O O Si O Si Si O O Si O Si O O O O Si O O O O Si O O O Si O O Si O O Si O O Si Si Si O Hf Hf O O O O O O O O Hf O Hf O O O O O Hf O Hf O Hf O O O O O Hf Hf O O Hf Hf O O O O O Hf Hf O O O O Hf Hf O O O O Hf Hf O O O O Hf Hf O O Hf Hf O Hf Hf O O O Hf O Ca O Sr O Sr O Sr Sr O O Sr O Sr O Ca O", "tags": "0000010110110111001010101011001011000011011001010110110111100001101001002212221211111122212121211221211122121112221111221221121112222221122122111111111111111111", "positions_angstrom": [[2.89, 8.423, 5.829], [7.888, 6.806, 6.177], [8.286, 2.009, 7.155], [9.665, 8.575, 5.681], [4.387, 8.602, 5.254], [2.171, 5.151, 12.463], [6.776, 9.222, 8.71], [4.293, 3.912, 9.544], [4.539, 7.039, 11.045], [8.072, 8.752, 7.847], [8.734, 7.391, 12.074], [2.405, 6.788, 12.311], [1.938, 3.24, 6.896], [7.221, 10.519, 9.543], [3.652, 3.838, 17.668], [8.433, 5.469, 9.912], [1.843, 8.073, 8.37], [3.144, 2.26, 6.416], [6.15, 7.014, 10.814], [1.388, 6.0, 6.371], [5.972, 2.106, 10.568], [4.971, 0.527, 5.664], [2.182, 8.136, 9.951], [1.742, 9.541, 5.472], [3.398, 3.993, 12.782], [8.966, 5.626, 8.365], [6.788, 5.668, 10.2], [6.814, 2.772, 15.175], [0.643, 9.047, 7.829], [0.4, 2.81, 6.592], [2.809, 2.453, 12.342], [2.182, 4.626, 6.133], [3.791, 1.302, 12.891], [8.284, 2.69, 15.923], [7.006, 9.18, 5.419], [5.868, 2.868, 6.108], [1.496, 6.551, 7.902], [10.315, 5.756, 6.073], [8.253, 0.74, 13.465], [6.283, 8.117, 9.669], [8.16, 8.385, 6.252], [6.656, 0.699, 10.937], [8.03, 0.743, 11.76], [10.125, 0.452, 6.201], [8.85, 5.644, 6.742], [2.72, 2.281, 10.704], [0.329, 9.528, 6.291], [9.599, 1.546, 13.499], [4.987, 1.571, 8.167], [1.352, 2.4, 12.878], [3.266, 9.264, 12.017], [9.874, 1.693, 7.173], [9.655, 8.698, 12.138], [5.58, 10.262, 11.656], [2.157, 7.042, 5.394], [4.669, 9.843, 14.217], [4.368, 10.27, 12.735], [1.944, 4.745, 10.845], [9.015, 6.904, 10.513], [5.635, 9.435, 7.584], [4.702, 1.822, 6.575], [6.578, 3.609, 8.47], [3.113, 8.473, 7.446], [3.136, 7.817, 11.301], [8.956, 4.168, 10.586], [1.97, 3.516, 8.481], [2.724, 3.68, 9.872], [10.328, 1.296, 8.658], [8.047, 4.34, 6.278], [5.422, 2.794, 9.217], [7.188, 3.207, 7.0], [5.518, 9.542, 5.97], [3.596, 2.341, 21.673], [10.595, 0.871, 23.066], [2.021, 7.844, 17.973], [7.091, 2.34, 21.678], [5.34, 4.828, 23.443], [5.346, 7.269, 23.494], [8.763, 8.957, 19.868], [5.347, 10.078, 23.439], [10.538, 1.099, 17.631], [1.86, 3.645, 19.771], [10.558, 8.672, 18.047], [3.608, 10.43, 19.412], [1.775, 0.925, 19.469], [10.585, 4.801, 19.35], [10.592, 4.868, 21.486], [10.59, 7.592, 21.681], [10.601, 10.12, 21.482], [7.077, 3.706, 17.936], [1.848, 10.075, 23.437], [5.365, 7.939, 17.864], [3.593, 4.869, 21.487], [3.433, 4.959, 19.271], [10.593, 2.343, 21.68], [7.252, 4.971, 19.388], [1.208, 5.122, 13.718], [3.594, 7.59, 21.683], [8.841, 4.828, 23.441], [1.538, 6.012, 18.759], [7.098, 7.588, 21.674], [1.763, 2.316, 17.876], [8.699, 7.711, 17.979], [3.632, 1.284, 17.842], [1.848, 2.016, 23.489], [3.596, 0.87, 23.064], [5.372, 2.42, 18.127], [8.84, 7.272, 23.501], [7.048, 1.169, 17.817], [5.372, 9.009, 19.794], [5.292, 3.996, 19.761], [3.6, 10.114, 21.482], [7.094, 6.122, 23.07], [8.842, 3.458, 21.968], [8.856, 3.604, 19.802], [6.22, 4.206, 14.771], [3.879, 6.671, 18.411], [5.612, 7.911, 15.989], [7.092, 0.873, 23.068], [8.843, 8.708, 21.966], [1.941, 8.928, 19.816], [1.841, 4.824, 23.442], [8.848, 10.081, 23.434], [6.759, 6.597, 18.426], [8.786, 2.324, 17.938], [1.843, 8.706, 21.965], [7.185, 9.12, 17.76], [10.539, 3.657, 17.704], [9.082, 6.088, 19.169], [5.341, 2.021, 23.496], [5.343, 3.46, 21.968], [5.346, 8.706, 21.967], [1.837, 7.267, 23.495], [7.094, 10.118, 21.485], [10.589, 6.12, 23.071], [7.116, 10.354, 19.404], [8.961, 7.052, 16.216], [1.844, 3.458, 21.966], [3.591, 6.12, 23.073], [8.872, 0.965, 19.531], [8.842, 2.021, 23.495], [7.095, 4.866, 21.486], [10.552, 10.268, 19.32], [6.938, 1.666, 13.957], [3.9, 3.634, 15.263], [2.079, 2.308, 15.924], [0.218, 7.448, 14.426], [5.362, 1.097, 19.69], [9.724, 9.587, 9.926], [3.633, 9.212, 17.776], [10.153, 2.363, 11.133], [10.568, 3.208, 14.795], [1.874, 8.1, 16.076], [8.084, 9.85, 14.218], [2.852, 10.353, 15.683], [7.014, 7.517, 12.101], [7.076, 6.466, 14.709], [8.983, 6.342, 13.237], [6.466, 10.093, 15.614], [5.513, 2.15, 16.041]]}, "run_times": ["melt and quench of 2 cells with the learned potential PET-MAD, 64 runs (160 atoms): 2,532 to 5,174 s each on 4 vCPUs (AMD EPYC, Intel Xeon).", "r²SCAN relaxation, 127 runs (160 atoms): 103 to 1,049 s each on 16 vCPUs (AMD EPYC, Intel Xeon).", "HSE06 single point, 4 runs (160 atoms): 415 to 643 s each on 16 vCPUs (AMD EPYC)."]}